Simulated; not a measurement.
{"material": "WRh₃ on GaN(10-10)", "family": "contacts to nitride semiconductors", "design": {"semiconductor": "GaN", "face": "(10-10)", "contact": "WRh3"}, "name": "WRh₃ on GaN(10-10)", "semiconductor": "GaN", "semiconductor_face": "(10-10)", "contact": "WRh3", "contact_structure": "relaxed from COD 1523678", "contact_space_group": "P6_3/mmc", "spin": "none, so any magnetic order is left out", "terminating_element": null, "segregated_element": null, "method": "Periodic cells of alternating semiconductor and contact, each with two interfaces and its own orientation of the contact, which takes the strain. The learned potential PET-MAD chose each cell's endings and arrangement. Our DFT code then relaxed all but the semiconductor's middle in r²SCAN (PAW, 480 eV). A barrier joins r²SCAN's Fermi level to the bulk's HSE06 band edges through the electrostatic potential in that middle, with spin–orbit coupling in the valence edge. It and the interface energy are means of the cell's two interfaces. The interface energy is against the bulk semiconductor and the strained contact, whose strain energy is the learned potential's, at the chemical potentials given, which are in the middle of any range that is left free, and against the pure element for any added atoms. That with no reservoir has each cell at the potentials that favour it least, of those that the two crystals allow. A relaxation has settled once its forces are under 0.12 eV/Å and the next step promises under 0.03 eV, or once they are under 0.35 eV/Å and two steps have gained under 0.03 eV.", "check_against_measurements": {"summary": "This method failed its comparison with measurements on such contacts. Against published electron barriers of 13 contacts on GaN and AlN, it was 1.16 eV off (root mean square), though studies of n-type and p-type layers differ by more than that among themselves. Within one study, the difference between two contacts was 1.00 eV off, which is worse than the 0.42 eV of predicting none. AlGaN₂, BN, most compounds and interface energies are unchecked. That comparison came before the search was made to favour stoichiometric faces, and a rerun of most of its cases was still worse than predicting none. The calculated gaps of GaN and AlN are 3.15 and 5.61 eV, against a measured 3.43 (Liu et al., MRS Proceedings) and 6.02 (Physical Review B 82, 075208, 2010). So these values are this method's, and aren't known to be a real contact's.", "properties": {}}, "notes": ["every interface is clean and at 0 K; the search lets the outer 3 to 4 Å of each crystal mix, which for a reactive metal can take up most or all of the contact, as that may be only 11 Å thick", "the search is short and can miss the lowest arrangement, and the barriers have no image lowering or band bending", "the k-mesh is shifted to leave out the zone's centre, so states at a band's very edge aren't sampled; a negative barrier means that the Fermi level lies in the band, and its size is rough", "VASP supplied the band edges' small steps from the k-mesh to the true extrema, and the spin–orbit shift", "in choosing the cells, any more or less N than a stoichiometric face has was priced at whichever end of the semiconductor's range of chemical potentials favours it least"], "electron_barrier_eV": 1.39, "hole_barrier_eV": 1.77, "hse06_band_gap_eV": 3.15, "interface_energy_J_per_m2": 2.14, "interface_energy_with_no_reservoir_J_per_m2": 2.27, "values_are": "means over the cells", "cells_without_a_result": 0, "barrier_standard_error_eV": 0.16, "barrier_standard_error_is": "from the 0.27 eV by which such a contact's cells usually scatter", "chemical_potentials_against_the_elements_eV": {"Ga": -0.65, "N": -0.65, "W": -0.56, "Rh": -0.19}, "cells": [{"contact_face": "(0001)", "contact_strains_percent": [1.0, -5.0], "area_angstrom2": 49.7, "formula": "Ga49N48Rh36W11", "electron_barrier_eV": 1.39, "hole_barrier_eV": 1.76, "interface_energy_J_per_m2": 2.09, "k_mesh": [6, 4, 1], "largest_force_eV_per_angstrom": 0.111, "relaxation_settled": true, "thickest_mixed_layer_angstrom": 0.4, "contact_atoms": 47, "contact_atoms_over_3.6_angstrom_from_the_semiconductors": 28, "structure_from_the_learned_potential": {"lattice_angstrom": [[0.0, 5.194, 0.0], [-9.565, 0.0, 0.0], [4.799, 0.082, 35.717]], "species": ["W", "W", "Rh", "Rh", "Rh", "Rh", "Rh", "Rh", "W", "Rh", "Rh", "Rh", "Rh", "W", "Rh", "Rh", "N", "Ga", "N", "Ga", "Ga", "N", "Ga", "N", "Ga", "Ga", "N", "N", "N", "Ga", "N", "Ga", "N", "Ga", "N", "N", "Ga", "Ga", "N", "Ga", "Ga", "N", "Ga", "N", "Ga", "N", "Ga", "N", "Ga", "N", "Ga", "N", "Ga", "N", "Ga", "N", "Ga", "N", "Ga", "N", "Ga", "N", "Ga", "N", "Ga", "N", "Ga", "N", "Ga", "N", "Ga", "N", "Ga", "N", "Ga", "N", "Ga", "N", "Ga", "N", "Ga", "N", "Ga", "N", "Ga", "N", "Ga", "N", "Ga", "N", "Ga", "Ga", "N", "N", "Ga", "N", "Ga", "N", "Ga", "N", "N", "N", "Ga", "Ga", "N", "Ga", "Ga", "Ga", "N", "N", "Ga", "N", "Rh", "Rh", "W", "Rh", "Rh", "Rh", "Rh", "Ga", "Rh", "Rh", "W", "Rh", "Rh", "Rh", "Rh", "W", "Rh", "Rh", "Rh", "Rh", "Rh", "Rh", "W", "W", "Rh", "Rh", "Rh", "Rh", "Rh", "Rh", "W", "W"], "cartesian_positions_angstrom": [[-0.02, 0.978, -14.589], [-4.795, 3.578, -14.521], [-2.381, 4.914, -14.596], [-7.237, 4.865, -14.614], [-4.817, 1.008, -14.577], [-7.236, 2.294, -14.574], [-2.489, 2.312, -14.503], [-0.075, 3.5, -14.512], [-6.402, 1.019, -12.541], [-3.855, 4.838, -12.456], [-8.811, 4.894, -12.464], [-6.323, 3.737, -12.422], [-1.53, 1.031, -12.416], [-1.599, 3.51, -12.181], [-4.206, 2.276, -12.041], [-8.496, 2.303, -11.976], [-1.591, 3.318, -10.172], [-4.761, 5.167, -10.139], [-4.75, 3.177, -10.132], [-8.015, 5.212, -10.111], [-1.571, 0.124, -10.081], [-8.017, 3.223, -10.087], [-6.381, 2.565, -9.263], [-6.373, 0.609, -9.232], [-3.178, 2.597, -9.206], [-0.015, 2.608, -9.185], [-3.185, 0.651, -9.157], [-0.004, 0.668, -9.109], [-6.375, 3.22, -7.4], [-6.376, 5.176, -7.365], [-3.179, 3.236, -7.364], [-3.184, 5.19, -7.327], [-0.014, 3.242, -7.343], [-0.004, 5.192, -7.301], [-4.79, 0.635, -6.444], [-7.957, 0.637, -6.435], [-4.788, 2.593, -6.454], [-7.964, 2.595, -6.45], [-1.601, 0.643, -6.411], [-1.598, 2.595, -6.422], [-4.784, -0.001, -4.596], [-4.783, 3.235, -4.613], [-1.596, -0.002, -4.579], [-1.596, 3.24, -4.592], [-7.967, -0.001, -4.592], [-7.97, 3.236, -4.609], [-6.377, 2.599, -3.682], [-6.377, 0.642, -3.682], [-3.188, 2.599, -3.682], [-3.188, 0.642, -3.682], [0.0, 2.599, -3.682], [0.0, 0.642, -3.682], [-3.188, 0.002, -1.841], [-3.188, 3.239, -1.841], [0.0, 0.002, -1.841], [0.0, 3.239, -1.841], [-6.377, 0.002, -1.841], [-6.377, 3.239, -1.841], [-4.783, 2.599, -0.92], [-4.783, 0.642, -0.92], [-1.594, 2.599, -0.92], [-1.594, 0.642, -0.92], [-7.971, 2.599, -0.92], [-7.971, 0.642, -0.92], [-1.594, 0.002, 0.92], [-1.594, 3.239, 0.92], [-7.971, 0.002, 0.92], [-7.971, 3.239, 0.92], [-4.783, 0.002, 0.92], [-4.783, 3.239, 0.92], [-3.188, 2.599, 1.841], [-3.188, 0.642, 1.841], [0.0, 2.599, 1.841], [0.0, 0.642, 1.841], [-6.377, 2.599, 1.841], [-6.377, 0.642, 1.841], [0.0, 0.002, 3.682], [0.0, 3.239, 3.682], [-6.377, 0.002, 3.682], [-6.377, 3.239, 3.682], [-3.188, 0.002, 3.682], [-3.188, 3.239, 3.682], [-1.591, 2.598, 4.595], [-1.593, 0.64, 4.614], [-7.975, 2.598, 4.59], [-7.974, 0.641, 4.61], [-4.78, 2.598, 4.579], [-4.782, 0.646, 4.595], [-4.779, 5.202, 6.428], [-4.775, 3.249, 6.411], [-7.98, 5.196, 6.452], [-1.587, 5.195, 6.457], [-7.987, 3.239, 6.431], [-1.585, 3.238, 6.44], [-6.373, 2.604, 7.295], [-6.369, 0.655, 7.344], [-3.189, 2.604, 7.323], [-3.193, 0.651, 7.367], [-0.001, 2.584, 7.361], [-0.002, 0.626, 7.415], [-6.38, 3.284, 9.1], [-3.182, 3.272, 9.153], [-6.371, 5.223, 9.193], [-3.193, 5.217, 9.214], [-0.004, 3.207, 9.222], [-9.56, 5.159, 9.281], [-4.802, 2.752, 10.062], [-7.929, 2.604, 10.079], [-7.934, 0.623, 10.128], [-4.79, 0.755, 10.133], [-1.611, 2.562, 10.118], [-1.619, 0.581, 10.171], [-7.309, 5.059, 12.057], [-2.327, 5.02, 12.13], [-4.831, 0.968, 12.14], [-0.097, 1.199, 12.361], [-4.882, 3.667, 12.4], [-2.533, 2.393, 12.411], [-7.199, 2.437, 12.436], [-0.027, 3.719, 12.485], [-3.939, 4.974, 14.47], [-6.35, 1.006, 14.485], [-1.609, 1.07, 14.445], [-8.729, 4.974, 14.535], [-1.601, 3.69, 14.56], [-8.738, 2.337, 14.585], [-4.023, 2.382, 14.571], [-6.392, 3.664, 14.568], [-0.033, 1.064, 16.735], [-4.813, 3.681, 16.739], [-2.422, 4.965, 16.727], [-7.18, 2.35, 16.743], [-2.416, 2.379, 16.723], [-7.194, 4.969, 16.754], [-4.794, 1.065, 16.718], [-0.006, 3.671, 16.718], [-3.993, 4.95, 18.939], [-8.764, 2.366, 18.937], [-3.986, 2.371, 18.925], [-8.767, 4.971, 18.951], [-6.366, 1.082, 18.944], [-1.576, 3.669, 18.928], [-1.604, 1.079, 18.91], [-6.386, 3.664, 18.976]]}, "structure_relaxed_in_r2scan": {"lattice_angstrom": [[0.0, 5.194, 0.0], [-9.565, 0.0, 0.0], [4.82, 0.054, 35.734]], "species": ["W", "W", "Rh", "Rh", "Rh", "Rh", "Rh", "Rh", "W", "Rh", "Rh", "Rh", "Rh", "W", "Rh", "Rh", "N", "Ga", "N", "Ga", "Ga", "N", "Ga", "N", "Ga", "Ga", "N", "N", "N", "Ga", "N", "Ga", "N", "Ga", "N", "N", "Ga", "Ga", "N", "Ga", "Ga", "N", "Ga", "N", "Ga", "N", "Ga", "N", "Ga", "N", "Ga", "N", "Ga", "N", "Ga", "N", "Ga", "N", "Ga", "N", "Ga", "N", "Ga", "N", "Ga", "N", "Ga", "N", "Ga", "N", "Ga", "N", "Ga", "N", "Ga", "N", "Ga", "N", "Ga", "N", "Ga", "N", "Ga", "N", "Ga", "N", "Ga", "N", "Ga", "N", "Ga", "Ga", "N", "N", "Ga", "N", "Ga", "N", "Ga", "N", "N", "N", "Ga", "Ga", "N", "Ga", "Ga", "Ga", "N", "N", "Ga", "N", "Rh", "Rh", "W", "Rh", "Rh", "Rh", "Rh", "Ga", "Rh", "Rh", "W", "Rh", "Rh", "Rh", "Rh", "W", "Rh", "Rh", "Rh", "Rh", "Rh", "Rh", "W", "W", "Rh", "Rh", "Rh", "Rh", "Rh", "Rh", "W", "W"], "cartesian_positions_angstrom": [[-0.049, 1.0, -14.531], [-4.818, 3.584, -14.525], [-2.414, 4.912, -14.655], [-7.251, 4.871, -14.604], [-4.847, 1.006, -14.594], [-7.253, 2.297, -14.582], [-2.509, 2.322, -14.516], [-0.102, 3.525, -14.555], [-6.411, 1.025, -12.542], [-3.868, 4.834, -12.488], [-8.853, 4.884, -12.468], [-6.333, 3.736, -12.424], [-1.586, 1.003, -12.436], [-1.626, 3.518, -12.141], [-4.22, 2.272, -12.077], [-8.478, 2.295, -12.0], [-1.583, 3.345, -10.153], [-4.737, 5.164, -10.168], [-4.754, 3.176, -10.129], [-8.011, 5.215, -10.133], [-1.557, 0.165, -10.098], [-8.002, 3.232, -10.085], [-6.374, 2.573, -9.256], [-6.362, 0.613, -9.242], [-3.182, 2.603, -9.209], [-0.0, 2.625, -9.18], [-3.178, 0.662, -9.149], [0.012, 0.686, -9.104], [-6.372, 3.226, -7.39], [-6.371, 5.181, -7.379], [-3.176, 3.243, -7.36], [-3.179, 5.196, -7.336], [-0.01, 3.252, -7.336], [-0.0, 5.202, -7.308], [-4.788, 0.638, -6.443], [-7.95, 0.642, -6.434], [-4.782, 2.594, -6.455], [-7.961, 2.597, -6.449], [-1.597, 0.649, -6.407], [-1.596, 2.599, -6.424], [-4.785, 0.0, -4.603], [-4.783, 3.236, -4.608], [-1.596, -0.0, -4.584], [-1.595, 3.242, -4.588], [-7.966, 0.001, -4.598], [-7.969, 3.238, -4.604], [-6.377, 2.599, -3.682], [-6.377, 0.642, -3.682], [-3.188, 2.599, -3.682], [-3.188, 0.642, -3.682], [0.0, 2.599, -3.682], [0.0, 0.642, -3.682], [-3.188, 0.002, -1.841], [-3.188, 3.239, -1.841], [0.0, 0.002, -1.841], [0.0, 3.239, -1.841], [-6.377, 0.002, -1.841], [-6.377, 3.239, -1.841], [-4.783, 2.599, -0.92], [-4.783, 0.642, -0.92], [-1.594, 2.599, -0.92], [-1.594, 0.642, -0.92], [-7.971, 2.599, -0.92], [-7.971, 0.642, -0.92], [-1.594, 0.002, 0.92], [-1.594, 3.239, 0.92], [-7.971, 0.002, 0.92], [-7.971, 3.239, 0.92], [-4.783, 0.002, 0.92], [-4.783, 3.239, 0.92], [-3.188, 2.599, 1.841], [-3.188, 0.642, 1.841], [0.0, 2.599, 1.841], [0.0, 0.642, 1.841], [-6.377, 2.599, 1.841], [-6.377, 0.642, 1.841], [0.0, 0.002, 3.682], [0.0, 3.239, 3.682], [-6.377, 0.002, 3.682], [-6.377, 3.239, 3.682], [-3.188, 0.002, 3.682], [-3.188, 3.239, 3.682], [-1.592, 2.598, 4.6], [-1.594, 0.64, 4.608], [-7.976, 2.597, 4.594], [-7.974, 0.641, 4.603], [-4.781, 2.598, 4.582], [-4.781, 0.646, 4.591], [-4.782, 5.202, 6.43], [-4.779, 3.251, 6.405], [-7.984, 5.197, 6.45], [-1.592, 5.194, 6.456], [-7.994, 3.241, 6.426], [-1.589, 3.237, 6.438], [-6.378, 2.61, 7.299], [-6.373, 0.661, 7.334], [-3.198, 2.603, 7.326], [-3.196, 0.652, 7.364], [-0.005, 2.585, 7.369], [-0.008, 0.629, 7.399], [-6.396, 3.297, 9.093], [-3.196, 3.273, 9.144], [-6.405, 5.233, 9.187], [-3.19, 5.214, 9.217], [-0.012, 3.209, 9.227], [-9.565, 5.163, 9.274], [-4.825, 2.774, 10.078], [-7.933, 2.584, 10.087], [-7.955, 0.626, 10.116], [-4.8, 0.765, 10.114], [-1.63, 2.544, 10.104], [-1.618, 0.58, 10.173], [-7.197, 5.036, 12.25], [-2.439, 5.103, 12.199], [-4.844, 0.92, 12.103], [-0.077, 1.028, 12.382], [-4.809, 3.597, 12.402], [-2.384, 2.489, 12.436], [-7.222, 2.399, 12.432], [-0.011, 3.625, 12.516], [-3.957, 4.952, 14.488], [-6.353, 1.048, 14.559], [-1.603, 1.07, 14.432], [-8.723, 4.943, 14.59], [-1.6, 3.693, 14.644], [-8.771, 2.306, 14.621], [-3.97, 2.348, 14.602], [-6.38, 3.679, 14.456], [-0.032, 1.041, 16.76], [-4.815, 3.67, 16.756], [-2.451, 4.964, 16.757], [-7.196, 2.359, 16.746], [-2.419, 2.369, 16.767], [-7.194, 4.968, 16.764], [-4.795, 1.053, 16.722], [-0.011, 3.649, 16.738], [-3.984, 4.945, 18.974], [-8.755, 2.354, 18.949], [-3.973, 2.358, 18.943], [-8.756, 4.957, 18.945], [-6.363, 1.08, 18.949], [-1.578, 3.66, 18.955], [-1.597, 1.062, 18.934], [-6.38, 3.65, 18.978]]}}, {"contact_face": "(10-10)", "contact_strains_percent": [-2.0, -5.0], "area_angstrom2": 66.2, "formula": "Ga64N64Rh54W18", "electron_barrier_eV": 1.25, "hole_barrier_eV": 1.9, "interface_energy_J_per_m2": 2.0, "k_mesh": [6, 2, 1], "largest_force_eV_per_angstrom": 0.067, "relaxation_settled": true, "thickest_mixed_layer_angstrom": 0.0, "contact_atoms": 72, "contact_atoms_over_3.6_angstrom_from_the_semiconductors": 50, "structure_from_the_learned_potential": {"lattice_angstrom": [[0.0, 5.194, 0.0], [-12.754, 0.0, 0.0], [-5.303, 2.618, 37.389]], "species": ["W", "W", "W", "Rh", "Rh", "Rh", "Rh", "Rh", "Rh", "Rh", "Rh", "Rh", "Rh", "Rh", "Rh", "Rh", "Rh", "Rh", "W", "W", "W", "Ga", "Ga", "N", "N", "N", "N", "Ga", "Ga", "Ga", "Ga", "Ga", "N", "N", "N", "N", "Ga", "N", "N", "N", "Ga", "Ga", "Ga", "Ga", "N", "N", "N", "Ga", "Ga", "N", "N", "Ga", "Ga", "Ga", "N", "Ga", "N", "Ga", "N", "Ga", "N", "Ga", "N", "Ga", "N", "Ga", "N", "Ga", "N", "Ga", "N", "Ga", "N", "Ga", "N", "Ga", "N", "Ga", "N", "Ga", "N", "Ga", "N", "Ga", "N", "Ga", "N", "Ga", "N", "Ga", "N", "Ga", "N", "Ga", "N", "Ga", "N", "Ga", "N", "Ga", "N", "Ga", "N", "Ga", "N", "Ga", "N", "Ga", "N", "Ga", "N", "Ga", "N", "Ga", "N", "Ga", "N", "Ga", "Ga", "N", "N", "Ga", "Ga", "N", "N", "N", "Ga", "Ga", "Ga", "Ga", "N", "N", "N", "Ga", "N", "N", "N", "N", "Ga", "Ga", "Ga", "Ga", "Ga", "N", "N", "N", "N", "Ga", "Ga", "W", "W", "W", "Rh", "Rh", "Rh", "Rh", "Rh", "Rh", "Rh", "Rh", "Rh", "Rh", "Rh", "Rh", "Rh", "Rh", "Rh", "W", "W", "W", "Rh", "Rh", "Rh", "Rh", "Rh", "Rh", "W", "W", "W", "Rh", "Rh", "Rh", "Rh", "Rh", "Rh", "Rh", "Rh", "Rh", "Rh", "Rh", "Rh", "W", "W", "W", "Rh", "Rh", "Rh", "Rh", "Rh", "Rh"], "cartesian_positions_angstrom": [[-9.571, 3.235, -15.431], [-5.305, 3.228, -15.372], [-1.079, 3.228, -15.383], [-11.702, 1.927, -14.71], [-7.438, 1.928, -14.703], [-11.705, 4.533, -14.688], [-7.436, 4.534, -14.681], [-3.191, 1.923, -14.608], [-3.191, 4.527, -14.591], [-9.569, 1.924, -13.086], [-9.569, 4.517, -13.072], [-5.314, 1.936, -13.006], [-1.066, 1.937, -13.01], [-5.324, 4.507, -12.984], [-1.058, 4.507, -12.99], [-7.43, 0.646, -12.362], [-11.707, 0.645, -12.365], [-3.19, 0.616, -12.194], [-7.553, 3.2, -12.073], [-11.584, 3.197, -12.076], [-3.187, 3.179, -11.812], [-1.678, 5.238, -10.193], [-4.699, 5.237, -10.191], [-1.793, 3.252, -10.134], [-4.587, 3.252, -10.134], [-11.236, 3.25, -10.138], [-7.896, 3.251, -10.135], [-11.19, 0.109, -10.116], [-7.942, 0.108, -10.111], [-0.153, 2.59, -9.27], [-6.224, 2.589, -9.269], [-9.566, 2.605, -9.272], [-0.081, 0.643, -9.207], [-6.296, 0.642, -9.206], [-9.567, 0.656, -9.201], [-3.189, 0.645, -9.068], [-3.19, 2.557, -8.995], [-9.566, 3.236, -7.43], [-0.03, 3.226, -7.416], [-6.348, 3.226, -7.415], [-0.032, 5.186, -7.362], [-6.346, 5.187, -7.361], [-9.566, 5.193, -7.353], [-3.188, 5.178, -7.272], [-3.189, 3.239, -7.226], [-7.962, 0.633, -6.466], [-11.171, 0.633, -6.465], [-11.169, 2.595, -6.483], [-7.962, 2.595, -6.483], [-4.794, 0.638, -6.401], [-1.584, 0.639, -6.401], [-4.805, 2.586, -6.392], [-1.572, 2.586, -6.392], [-4.786, -0.002, -4.571], [-4.791, 3.242, -4.578], [-1.59, -0.002, -4.571], [-1.587, 3.242, -4.578], [-11.162, 0.002, -4.604], [-11.161, 3.234, -4.636], [-7.968, 0.002, -4.604], [-7.971, 3.234, -4.636], [-6.377, 2.599, -3.682], [-6.377, 0.642, -3.682], [-3.188, 2.599, -3.682], [-3.188, 0.642, -3.682], [0.0, 2.599, -3.682], [0.0, 0.642, -3.682], [-9.565, 2.599, -3.682], [-9.565, 0.642, -3.682], [-3.188, 0.002, -1.841], [-3.188, 3.239, -1.841], [0.0, 0.002, -1.841], [0.0, 3.239, -1.841], [-9.565, 0.002, -1.841], [-9.565, 3.239, -1.841], [-6.377, 0.002, -1.841], [-6.377, 3.239, -1.841], [-4.783, 2.599, -0.92], [-4.783, 0.642, -0.92], [-1.594, 2.599, -0.92], [-1.594, 0.642, -0.92], [-11.16, 2.599, -0.92], [-11.16, 0.642, -0.92], [-7.971, 2.599, -0.92], [-7.971, 0.642, -0.92], [-1.594, 0.002, 0.92], [-1.594, 3.239, 0.92], [-11.16, 0.002, 0.92], [-11.16, 3.239, 0.92], [-7.971, 0.002, 0.92], [-7.971, 3.239, 0.92], [-4.783, 0.002, 0.92], [-4.783, 3.239, 0.92], [-3.188, 2.599, 1.841], [-3.188, 0.642, 1.841], [0.0, 2.599, 1.841], [0.0, 0.642, 1.841], [-9.565, 2.599, 1.841], [-9.565, 0.642, 1.841], [-6.377, 2.599, 1.841], [-6.377, 0.642, 1.841], [0.0, 0.002, 3.682], [0.0, 3.239, 3.682], [-9.565, 0.002, 3.682], [-9.565, 3.239, 3.682], [-6.377, 0.002, 3.682], [-6.377, 3.239, 3.682], [-3.188, 0.002, 3.682], [-3.188, 3.239, 3.682], [-1.596, 2.602, 4.604], [-1.595, 0.64, 4.636], [-11.156, 2.602, 4.604], [-11.159, 0.64, 4.635], [-7.974, 2.597, 4.572], [-7.979, 0.648, 4.578], [-4.778, 2.597, 4.572], [-4.775, 0.648, 4.578], [-7.992, 5.19, 6.393], [-4.76, 5.19, 6.393], [-4.771, 3.243, 6.401], [-7.981, 3.243, 6.401], [-11.149, 5.2, 6.483], [-1.603, 5.2, 6.484], [-11.148, 3.238, 6.465], [-1.604, 3.238, 6.465], [-6.377, 0.651, 7.227], [-6.376, 2.59, 7.273], [0.001, 2.607, 7.352], [-3.219, 2.6, 7.362], [-9.532, 2.6, 7.362], [-9.536, 0.639, 7.415], [0.001, 0.649, 7.428], [-3.217, 0.639, 7.416], [-6.379, 5.168, 8.998], [-6.376, 3.256, 9.068], [0.002, 3.268, 9.2], [-3.268, 3.254, 9.207], [-9.483, 3.255, 9.206], [-12.75, 5.217, 9.271], [-9.411, 5.201, 9.27], [-3.339, 5.201, 9.271], [-11.129, 2.722, 10.112], [-1.621, 2.721, 10.111], [-1.666, 0.669, 10.136], [-11.082, 0.67, 10.137], [-4.98, 0.67, 10.134], [-7.776, 0.672, 10.134], [-4.864, 2.656, 10.192], [-7.887, 2.655, 10.194], [-6.364, 0.601, 11.811], [-10.733, 0.62, 12.074], [-2.009, 0.621, 12.073], [-6.373, 3.233, 12.192], [-10.608, 3.262, 12.361], [-2.13, 3.264, 12.36], [-8.504, 1.929, 12.981], [-4.237, 1.93, 12.976], [-8.496, 4.554, 13.012], [-4.247, 4.554, 13.006], [-12.746, 1.94, 13.065], [-12.746, 4.54, 13.086], [-6.373, 1.948, 14.582], [-6.373, 4.539, 14.605], [-10.613, 1.954, 14.681], [-2.129, 1.954, 14.675], [-10.616, 4.542, 14.706], [-2.126, 4.544, 14.701], [-8.485, 0.649, 15.38], [-4.261, 0.649, 15.372], [-12.748, 0.656, 15.43], [-8.486, 3.244, 15.498], [-12.747, 3.246, 15.538], [-4.259, 3.244, 15.486], [-6.376, 0.656, 17.008], [-10.615, 0.658, 17.065], [-2.124, 0.659, 17.055], [-6.374, 3.251, 17.048], [-10.613, 3.253, 17.099], [-2.126, 3.253, 17.084], [-8.489, 4.559, 17.902], [-12.744, 4.56, 17.913], [-4.257, 4.559, 17.884], [-8.489, 1.944, 17.904], [-12.744, 1.945, 17.915], [-4.258, 1.945, 17.886], [-6.378, 4.561, 19.48], [-10.61, 4.561, 19.499], [-2.124, 4.562, 19.47], [-6.378, 1.947, 19.481], [-10.61, 1.948, 19.5], [-2.123, 1.948, 19.471], [-8.493, 3.252, 20.339], [-12.741, 3.254, 20.305], [-4.254, 3.254, 20.288], [-8.492, 0.657, 20.376], [-12.744, 0.66, 20.33], [-4.254, 0.66, 20.318], [-6.382, 3.248, 21.887], [-10.609, 3.248, 21.901], [-2.121, 3.25, 21.849]]}, "structure_relaxed_in_r2scan": {"lattice_angstrom": [[0.0, 5.194, 0.0], [-12.754, 0.0, 0.0], [-5.321, 2.61, 37.435]], "species": ["W", "W", "W", "Rh", "Rh", "Rh", "Rh", "Rh", "Rh", "Rh", "Rh", "Rh", "Rh", "Rh", "Rh", "Rh", "Rh", "Rh", "W", "W", "W", "Ga", "Ga", "N", "N", "N", "N", "Ga", "Ga", "Ga", "Ga", "Ga", "N", "N", "N", "N", "Ga", "N", "N", "N", "Ga", "Ga", "Ga", "Ga", "N", "N", "N", "Ga", "Ga", "N", "N", "Ga", "Ga", "Ga", "N", "Ga", "N", "Ga", "N", "Ga", "N", "Ga", "N", "Ga", "N", "Ga", "N", "Ga", "N", "Ga", "N", "Ga", "N", "Ga", "N", "Ga", "N", "Ga", "N", "Ga", "N", "Ga", "N", "Ga", "N", "Ga", "N", "Ga", "N", "Ga", "N", "Ga", "N", "Ga", "N", "Ga", "N", "Ga", "N", "Ga", "N", "Ga", "N", "Ga", "N", "Ga", "N", "Ga", "N", "Ga", "N", "Ga", "N", "Ga", "N", "Ga", "N", "Ga", "Ga", "N", "N", "Ga", "Ga", "N", "N", "N", "Ga", "Ga", "Ga", "Ga", "N", "N", "N", "Ga", "N", "N", "N", "N", "Ga", "Ga", "Ga", "Ga", "Ga", "N", "N", "N", "N", "Ga", "Ga", "W", "W", "W", "Rh", "Rh", "Rh", "Rh", "Rh", "Rh", "Rh", "Rh", "Rh", "Rh", "Rh", "Rh", "Rh", "Rh", "Rh", "W", "W", "W", "Rh", "Rh", "Rh", "Rh", "Rh", "Rh", "W", "W", "W", "Rh", "Rh", "Rh", "Rh", "Rh", "Rh", "Rh", "Rh", "Rh", "Rh", "Rh", "Rh", "W", "W", "W", "Rh", "Rh", "Rh", "Rh", "Rh", "Rh"], "cartesian_positions_angstrom": [[-9.56, 3.235, -15.436], [-5.287, 3.232, -15.342], [-1.073, 3.232, -15.349], [-11.696, 1.938, -14.729], [-7.421, 1.937, -14.721], [-11.696, 4.537, -14.712], [-7.421, 4.538, -14.705], [-3.18, 1.928, -14.594], [-3.18, 4.53, -14.567], [-9.559, 1.934, -13.124], [-9.559, 4.528, -13.111], [-5.318, 1.94, -13.02], [-1.042, 1.937, -13.027], [-5.336, 4.525, -12.994], [-1.026, 4.524, -13.001], [-7.446, 0.655, -12.375], [-11.668, 0.655, -12.383], [-3.18, 0.636, -12.188], [-7.562, 3.209, -12.09], [-11.56, 3.21, -12.097], [-3.167, 3.188, -11.891], [-1.699, 5.231, -10.186], [-4.686, 5.227, -10.191], [-1.797, 3.262, -10.122], [-4.588, 3.262, -10.125], [-11.24, 3.254, -10.161], [-7.896, 3.254, -10.158], [-11.203, 0.11, -10.121], [-7.936, 0.111, -10.118], [-0.166, 2.595, -9.274], [-6.214, 2.594, -9.272], [-9.568, 2.604, -9.271], [-0.088, 0.652, -9.202], [-6.296, 0.652, -9.2], [-9.569, 0.658, -9.202], [-3.193, 0.656, -9.048], [-3.194, 2.571, -9.006], [-9.567, 3.242, -7.429], [-0.029, 3.235, -7.414], [-6.351, 3.235, -7.413], [-0.036, 5.194, -7.368], [-6.345, 5.194, -7.368], [-9.567, 5.201, -7.362], [-3.191, 5.182, -7.27], [-3.19, 3.246, -7.216], [-7.963, 0.639, -6.464], [-11.171, 0.639, -6.464], [-11.172, 2.599, -6.489], [-7.962, 2.599, -6.489], [-4.798, 0.642, -6.393], [-1.582, 0.642, -6.394], [-4.804, 2.589, -6.395], [-1.576, 2.589, -6.396], [-4.787, -0.003, -4.574], [-4.792, 3.242, -4.574], [-1.59, -0.003, -4.575], [-1.585, 3.242, -4.574], [-11.163, 0.004, -4.611], [-11.16, 3.235, -4.634], [-7.968, 0.003, -4.611], [-7.971, 3.235, -4.634], [-6.377, 2.599, -3.682], [-6.377, 0.642, -3.682], [-3.188, 2.599, -3.682], [-3.188, 0.642, -3.682], [0.0, 2.599, -3.682], [0.0, 0.642, -3.682], [-9.565, 2.599, -3.682], [-9.565, 0.642, -3.682], [-3.188, 0.002, -1.841], [-3.188, 3.239, -1.841], [0.0, 0.002, -1.841], [0.0, 3.239, -1.841], [-9.565, 0.002, -1.841], [-9.565, 3.239, -1.841], [-6.377, 0.002, -1.841], [-6.377, 3.239, -1.841], [-4.783, 2.599, -0.92], [-4.783, 0.642, -0.92], [-1.594, 2.599, -0.92], [-1.594, 0.642, -0.92], [-11.16, 2.599, -0.92], [-11.16, 0.642, -0.92], [-7.971, 2.599, -0.92], [-7.971, 0.642, -0.92], [-1.594, 0.002, 0.92], [-1.594, 3.239, 0.92], [-11.16, 0.002, 0.92], [-11.16, 3.239, 0.92], [-7.971, 0.002, 0.92], [-7.971, 3.239, 0.92], [-4.783, 0.002, 0.92], [-4.783, 3.239, 0.92], [-3.188, 2.599, 1.841], [-3.188, 0.642, 1.841], [0.0, 2.599, 1.841], [0.0, 0.642, 1.841], [-9.565, 2.599, 1.841], [-9.565, 0.642, 1.841], [-6.377, 2.599, 1.841], [-6.377, 0.642, 1.841], [0.0, 0.002, 3.682], [0.0, 3.239, 3.682], [-9.565, 0.002, 3.682], [-9.565, 3.239, 3.682], [-6.377, 0.002, 3.682], [-6.377, 3.239, 3.682], [-3.188, 0.002, 3.682], [-3.188, 3.239, 3.682], [-1.597, 2.602, 4.61], [-1.594, 0.64, 4.632], [-11.156, 2.602, 4.61], [-11.159, 0.64, 4.632], [-7.975, 2.595, 4.574], [-7.98, 0.646, 4.573], [-4.778, 2.595, 4.574], [-4.774, 0.646, 4.572], [-7.989, 5.189, 6.395], [-4.761, 5.189, 6.394], [-4.767, 3.243, 6.392], [-7.983, 3.243, 6.392], [-11.146, 5.2, 6.487], [-1.604, 5.2, 6.487], [-11.147, 3.24, 6.462], [-1.602, 3.24, 6.462], [-6.375, 0.653, 7.214], [-6.374, 2.59, 7.269], [0.002, 2.608, 7.359], [-3.22, 2.601, 7.365], [-9.529, 2.602, 7.366], [-9.536, 0.643, 7.411], [0.002, 0.65, 7.426], [-3.214, 0.642, 7.41], [-6.372, 5.174, 9.003], [-6.372, 3.26, 9.046], [0.005, 3.263, 9.198], [-3.269, 3.256, 9.197], [-9.477, 3.256, 9.198], [-12.75, 5.209, 9.268], [-9.398, 5.198, 9.271], [-3.351, 5.198, 9.27], [-11.116, 2.715, 10.117], [-1.629, 2.716, 10.114], [-1.668, 0.666, 10.153], [-11.079, 0.666, 10.156], [-4.978, 0.673, 10.121], [-7.769, 0.673, 10.119], [-4.877, 2.638, 10.186], [-7.867, 2.641, 10.183], [-6.391, 0.603, 11.888], [-10.755, 0.624, 12.092], [-1.999, 0.624, 12.086], [-6.38, 3.245, 12.182], [-10.646, 3.264, 12.376], [-2.114, 3.264, 12.37], [-8.535, 1.94, 12.994], [-4.224, 1.94, 12.988], [-8.518, 4.546, 13.022], [-4.242, 4.548, 13.015], [-12.755, 1.943, 13.105], [-12.755, 4.543, 13.118], [-6.38, 1.945, 14.559], [-6.38, 4.538, 14.588], [-10.617, 1.953, 14.705], [-2.139, 1.954, 14.698], [-10.617, 4.547, 14.723], [-2.139, 4.547, 14.715], [-8.486, 0.647, 15.342], [-4.273, 0.648, 15.335], [-12.753, 0.651, 15.43], [-8.475, 3.243, 15.548], [-12.752, 3.246, 15.577], [-4.285, 3.243, 15.529], [-6.385, 0.66, 16.99], [-10.616, 0.66, 17.082], [-2.131, 0.659, 17.072], [-6.382, 3.252, 17.086], [-10.616, 3.253, 17.118], [-2.134, 3.253, 17.095], [-8.498, 4.562, 17.939], [-12.749, 4.561, 17.944], [-4.261, 4.561, 17.912], [-8.498, 1.946, 17.94], [-12.75, 1.946, 17.943], [-4.261, 1.947, 17.913], [-6.381, 4.562, 19.488], [-10.618, 4.561, 19.516], [-2.13, 4.561, 19.484], [-6.382, 1.946, 19.488], [-10.618, 1.947, 19.515], [-2.13, 1.947, 19.486], [-8.498, 3.253, 20.342], [-12.745, 3.253, 20.334], [-4.263, 3.253, 20.31], [-8.495, 0.66, 20.438], [-12.749, 0.659, 20.356], [-4.263, 0.66, 20.346], [-6.405, 3.244, 21.879], [-10.596, 3.244, 21.899], [-2.128, 3.246, 21.851]]}}, {"contact_face": "(10-11)", "contact_strains_percent": [-0.7, -5.0], "area_angstrom2": 66.2, "formula": "Ga64N64Rh56W16", "electron_barrier_eV": 1.52, "hole_barrier_eV": 1.63, "interface_energy_J_per_m2": 2.33, "k_mesh": [6, 2, 1], "largest_force_eV_per_angstrom": 0.088, "relaxation_settled": true, "thickest_mixed_layer_angstrom": 0.0, "contact_atoms": 72, "contact_atoms_over_3.6_angstrom_from_the_semiconductors": 56, "structure_from_the_learned_potential": {"lattice_angstrom": [[0.0, 5.194, 0.0], [-12.754, 0.0, 0.0], [-2.503, -2.57, 37.613]], "species": ["Rh", "Rh", "Rh", "Rh", "Rh", "Rh", "W", "W", "Rh", "Rh", "W", "W", "Rh", "Rh", "Rh", "Rh", "Rh", "Rh", "Rh", "Rh", "Ga", "N", "Ga", "N", "N", "N", "Ga", "Ga", "Ga", "Ga", "Ga", "Ga", "N", "N", "N", "N", "N", "N", "Ga", "N", "N", "Ga", "Ga", "Ga", "N", "N", "Ga", "Ga", "N", "Ga", "N", "Ga", "Ga", "N", "Ga", "N", "Ga", "N", "Ga", "N", "Ga", "N", "Ga", "N", "Ga", "N", "Ga", "N", "Ga", "N", "Ga", "N", "Ga", "N", "Ga", "N", "Ga", "N", "Ga", "N", "Ga", "N", "Ga", "N", "Ga", "N", "Ga", "N", "Ga", "N", "Ga", "N", "Ga", "N", "Ga", "N", "Ga", "N", "Ga", "N", "Ga", "N", "Ga", "N", "Ga", "N", "Ga", "N", "Ga", "N", "Ga", "N", "Ga", "N", "Ga", "N", "Ga", "N", "Ga", "N", "Ga", "Ga", "N", "N", "Ga", "Ga", "N", "Ga", "N", "Ga", "N", "N", "N", "N", "N", "N", "Ga", "Ga", "Ga", "Ga", "Ga", "Ga", "N", "N", "N", "Ga", "N", "Ga", "Rh", "Rh", "Rh", "Rh", "Rh", "Rh", "Rh", "Rh", "W", "W", "Rh", "Rh", "W", "W", "Rh", "Rh", "Rh", "Rh", "Rh", "Rh", "Rh", "Rh", "Rh", "Rh", "Rh", "Rh", "W", "W", "W", "W", "Rh", "Rh", "Rh", "Rh", "Rh", "Rh", "Rh", "Rh", "Rh", "Rh", "Rh", "Rh", "W", "W", "W", "W", "Rh", "Rh", "Rh", "Rh", "Rh", "Rh"], "cartesian_positions_angstrom": [[-7.776, 0.902, -15.295], [-1.397, 0.947, -15.285], [-1.394, 3.522, -15.22], [-7.784, 3.526, -15.222], [-3.452, 2.265, -14.184], [-9.835, 4.8, -14.132], [-9.718, 2.241, -14.075], [-3.348, 4.824, -14.037], [-12.436, 2.241, -13.676], [-6.042, 4.782, -13.682], [-6.102, 2.19, -13.597], [-12.48, 4.822, -13.547], [-8.069, 0.839, -12.565], [-1.697, 0.937, -12.523], [-1.685, 3.482, -12.346], [-8.015, 3.431, -12.308], [-4.414, 0.897, -12.124], [-10.83, 0.965, -12.116], [-10.848, 3.538, -12.042], [-4.547, 3.444, -12.03], [-1.622, 5.215, -10.181], [-1.6, 3.27, -10.185], [-8.001, 5.238, -10.164], [-7.978, 3.284, -10.171], [-11.142, 3.235, -10.026], [-4.766, 3.283, -9.994], [-4.802, 5.196, -9.909], [-11.153, 5.158, -9.895], [-0.035, 2.592, -9.28], [-6.408, 2.614, -9.26], [-3.143, 2.604, -9.23], [-9.52, 2.6, -9.218], [-0.041, 0.645, -9.197], [-6.431, 0.67, -9.171], [-3.158, 0.662, -9.146], [-9.539, 0.661, -9.128], [-0.01, 3.225, -7.396], [-6.39, 3.236, -7.38], [-0.024, 5.18, -7.339], [-3.173, 3.234, -7.363], [-9.553, 3.233, -7.358], [-6.4, 5.189, -7.328], [-3.172, 5.184, -7.316], [-9.548, 5.183, -7.3], [-4.788, 0.638, -6.443], [-11.17, 0.633, -6.443], [-4.784, 2.599, -6.462], [-11.166, 2.594, -6.462], [-1.59, 0.642, -6.414], [-1.588, 2.597, -6.439], [-7.969, 0.646, -6.405], [-7.965, 2.599, -6.432], [-4.783, -0.0, -4.598], [-4.784, 3.235, -4.612], [-1.593, -0.003, -4.582], [-1.592, 3.237, -4.6], [-11.162, -0.002, -4.596], [-11.161, 3.234, -4.613], [-7.969, -0.003, -4.577], [-7.97, 3.239, -4.595], [-6.377, 2.599, -3.682], [-6.377, 0.642, -3.682], [-3.188, 2.599, -3.682], [-3.188, 0.642, -3.682], [0.0, 2.599, -3.682], [0.0, 0.642, -3.682], [-9.565, 2.599, -3.682], [-9.565, 0.642, -3.682], [-3.188, 0.002, -1.841], [-3.188, 3.239, -1.841], [0.0, 0.002, -1.841], [0.0, 3.239, -1.841], [-9.565, 0.002, -1.841], [-9.565, 3.239, -1.841], [-6.377, 0.002, -1.841], [-6.377, 3.239, -1.841], [-4.783, 2.599, -0.92], [-4.783, 0.642, -0.92], [-1.594, 2.599, -0.92], [-1.594, 0.642, -0.92], [-11.16, 2.599, -0.92], [-11.16, 0.642, -0.92], [-7.971, 2.599, -0.92], [-7.971, 0.642, -0.92], [-1.594, 0.002, 0.92], [-1.594, 3.239, 0.92], [-11.16, 0.002, 0.92], [-11.16, 3.239, 0.92], [-7.971, 0.002, 0.92], [-7.971, 3.239, 0.92], [-4.783, 0.002, 0.92], [-4.783, 3.239, 0.92], [-3.188, 2.599, 1.841], [-3.188, 0.642, 1.841], [0.0, 2.599, 1.841], [0.0, 0.642, 1.841], [-9.565, 2.599, 1.841], [-9.565, 0.642, 1.841], [-6.377, 2.599, 1.841], [-6.377, 0.642, 1.841], [0.0, 0.002, 3.682], [0.0, 3.239, 3.682], [-9.565, 0.002, 3.682], [-9.565, 3.239, 3.682], [-6.377, 0.002, 3.682], [-6.377, 3.239, 3.682], [-3.188, 0.002, 3.682], [-3.188, 3.239, 3.682], [-1.595, 2.597, 4.577], [-1.596, 0.644, 4.595], [-11.156, 2.597, 4.596], [-11.159, 0.639, 4.613], [-7.972, 2.596, 4.583], [-7.974, 0.642, 4.599], [-4.781, 2.599, 4.598], [-4.782, 0.64, 4.611], [-1.6, 5.203, 6.432], [-1.596, 3.249, 6.405], [-7.978, 5.2, 6.439], [-7.975, 3.246, 6.414], [-11.153, 5.198, 6.462], [-4.782, 5.203, 6.462], [-4.778, 3.242, 6.442], [-11.149, 3.237, 6.442], [-0.016, 2.595, 7.301], [-6.393, 2.596, 7.317], [-6.394, 0.646, 7.362], [-3.166, 2.602, 7.328], [-0.014, 0.645, 7.358], [-9.541, 2.592, 7.338], [-3.177, 0.648, 7.38], [-9.556, 0.637, 7.396], [-0.024, 3.27, 9.127], [-6.406, 3.273, 9.146], [-3.134, 3.28, 9.172], [-9.525, 3.255, 9.195], [-0.045, 5.209, 9.218], [-6.423, 5.214, 9.23], [-3.156, 5.224, 9.26], [-9.531, 5.202, 9.28], [-11.163, 2.575, 9.895], [-4.76, 2.615, 9.91], [-4.8, 0.7, 9.993], [-11.178, 0.651, 10.027], [-1.588, 0.7, 10.17], [-1.561, 2.653, 10.16], [-7.968, 0.687, 10.184], [-7.942, 2.632, 10.177], [-5.036, 0.868, 12.027], [-11.493, 0.968, 12.041], [-11.513, 3.586, 12.112], [-5.175, 3.514, 12.121], [-1.566, 0.856, 12.31], [-7.892, 0.904, 12.345], [-7.884, 3.552, 12.518], [-1.516, 3.46, 12.562], [-9.856, 2.248, 13.54], [-3.485, 4.805, 13.595], [-3.546, 2.207, 13.676], [-9.904, 4.86, 13.666], [-6.237, 2.25, 14.041], [-12.623, 4.861, 14.077], [-12.505, 2.228, 14.128], [-6.136, 4.886, 14.183], [-1.806, 0.955, 15.219], [-8.195, 0.949, 15.214], [-8.194, 3.569, 15.283], [-1.813, 3.524, 15.293], [-10.795, 0.949, 15.808], [-4.429, 3.526, 15.813], [-10.803, 3.556, 15.796], [-4.408, 0.945, 15.835], [-0.102, 4.849, 16.877], [-6.485, 2.242, 16.875], [-0.082, 2.244, 16.884], [-6.463, 4.848, 16.884], [-2.711, 4.844, 17.431], [-9.089, 2.255, 17.421], [-2.691, 2.238, 17.467], [-9.073, 4.858, 17.456], [-4.751, 3.541, 18.527], [-11.129, 0.942, 18.522], [-4.752, 0.961, 18.53], [-11.13, 3.555, 18.521], [-0.962, 0.941, 19.085], [-7.341, 3.54, 19.082], [-0.963, 3.553, 19.087], [-7.342, 0.96, 19.079], [-3.02, 4.858, 20.152], [-9.402, 2.239, 20.14], [-3.001, 2.255, 20.19], [-9.379, 4.845, 20.181], [-5.627, 4.851, 20.728], [-12.007, 2.247, 20.726], [-5.609, 2.244, 20.732], [-11.991, 4.851, 20.73], [-7.664, 3.53, 21.795], [-1.296, 0.952, 21.799], [-7.685, 0.95, 21.773], [-1.29, 3.56, 21.809]]}, "structure_relaxed_in_r2scan": {"lattice_angstrom": [[0.0, 5.194, 0.0], [-12.754, 0.0, 0.0], [-2.502, -2.568, 37.603]], "species": ["Rh", "Rh", "Rh", "Rh", "Rh", "Rh", "W", "W", "Rh", "Rh", "W", "W", "Rh", "Rh", "Rh", "Rh", "Rh", "Rh", "Rh", "Rh", "Ga", "N", "Ga", "N", "N", "N", "Ga", "Ga", "Ga", "Ga", "Ga", "Ga", "N", "N", "N", "N", "N", "N", "Ga", "N", "N", "Ga", "Ga", "Ga", "N", "N", "Ga", "Ga", "N", "Ga", "N", "Ga", "Ga", "N", "Ga", "N", "Ga", "N", "Ga", "N", "Ga", "N", "Ga", "N", "Ga", "N", "Ga", "N", "Ga", "N", "Ga", "N", "Ga", "N", "Ga", "N", "Ga", "N", "Ga", "N", "Ga", "N", "Ga", "N", "Ga", "N", "Ga", "N", "Ga", "N", "Ga", "N", "Ga", "N", "Ga", "N", "Ga", "N", "Ga", "N", "Ga", "N", "Ga", "N", "Ga", "N", "Ga", "N", "Ga", "N", "Ga", "N", "Ga", "N", "Ga", "N", "Ga", "N", "Ga", "N", "Ga", "Ga", "N", "N", "Ga", "Ga", "N", "Ga", "N", "Ga", "N", "N", "N", "N", "N", "N", "Ga", "Ga", "Ga", "Ga", "Ga", "Ga", "N", "N", "N", "Ga", "N", "Ga", "Rh", "Rh", "Rh", "Rh", "Rh", "Rh", "Rh", "Rh", "W", "W", "Rh", "Rh", "W", "W", "Rh", "Rh", "Rh", "Rh", "Rh", "Rh", "Rh", "Rh", "Rh", "Rh", "Rh", "Rh", "W", "W", "W", "W", "Rh", "Rh", "Rh", "Rh", "Rh", "Rh", "Rh", "Rh", "Rh", "Rh", "Rh", "Rh", "W", "W", "W", "W", "Rh", "Rh", "Rh", "Rh", "Rh", "Rh"], "cartesian_positions_angstrom": [[-7.769, 0.912, -15.294], [-1.395, 0.942, -15.3], [-1.384, 3.525, -15.22], [-7.788, 3.524, -15.214], [-3.46, 2.248, -14.211], [-9.847, 4.817, -14.145], [-9.723, 2.237, -14.043], [-3.364, 4.802, -14.001], [-12.442, 2.234, -13.698], [-6.034, 4.785, -13.695], [-6.117, 2.186, -13.575], [-12.494, 4.804, -13.531], [-8.065, 0.812, -12.575], [-1.685, 0.905, -12.535], [-1.686, 3.453, -12.366], [-7.989, 3.414, -12.316], [-4.407, 0.897, -12.128], [-10.855, 0.974, -12.127], [-10.834, 3.547, -12.054], [-4.557, 3.44, -12.033], [-1.62, 5.234, -10.19], [-1.604, 3.286, -10.2], [-7.999, 5.253, -10.181], [-7.976, 3.293, -10.178], [-11.144, 3.231, -10.038], [-4.766, 3.275, -9.994], [-4.8, 5.191, -9.915], [-11.144, 5.158, -9.9], [-0.04, 2.602, -9.282], [-6.411, 2.614, -9.258], [-3.14, 2.611, -9.226], [-9.519, 2.603, -9.22], [-0.033, 0.655, -9.189], [-6.427, 0.672, -9.163], [-3.158, 0.672, -9.134], [-9.533, 0.663, -9.117], [-0.011, 3.234, -7.394], [-6.39, 3.242, -7.375], [-0.021, 5.188, -7.345], [-3.172, 3.243, -7.356], [-9.552, 3.239, -7.355], [-6.4, 5.194, -7.334], [-3.173, 5.192, -7.318], [-9.547, 5.188, -7.303], [-4.788, 0.644, -6.436], [-11.169, 0.638, -6.437], [-4.784, 2.602, -6.464], [-11.166, 2.597, -6.466], [-1.588, 0.648, -6.412], [-1.587, 2.601, -6.44], [-7.968, 0.649, -6.4], [-7.966, 2.6, -6.433], [-4.784, -0.0, -4.6], [-4.784, 3.236, -4.608], [-1.592, -0.002, -4.586], [-1.592, 3.239, -4.595], [-11.162, -0.001, -4.599], [-11.161, 3.235, -4.611], [-7.969, -0.002, -4.579], [-7.97, 3.24, -4.591], [-6.377, 2.599, -3.682], [-6.377, 0.642, -3.682], [-3.188, 2.599, -3.682], [-3.188, 0.642, -3.682], [0.0, 2.599, -3.682], [0.0, 0.642, -3.682], [-9.565, 2.599, -3.682], [-9.565, 0.642, -3.682], [-3.188, 0.002, -1.841], [-3.188, 3.239, -1.841], [0.0, 0.002, -1.841], [0.0, 3.239, -1.841], [-9.565, 0.002, -1.841], [-9.565, 3.239, -1.841], [-6.377, 0.002, -1.841], [-6.377, 3.239, -1.841], [-4.783, 2.599, -0.92], [-4.783, 0.642, -0.92], [-1.594, 2.599, -0.92], [-1.594, 0.642, -0.92], [-11.16, 2.599, -0.92], [-11.16, 0.642, -0.92], [-7.971, 2.599, -0.92], [-7.971, 0.642, -0.92], [-1.594, 0.002, 0.92], [-1.594, 3.239, 0.92], [-11.16, 0.002, 0.92], [-11.16, 3.239, 0.92], [-7.971, 0.002, 0.92], [-7.971, 3.239, 0.92], [-4.783, 0.002, 0.92], [-4.783, 3.239, 0.92], [-3.188, 2.599, 1.841], [-3.188, 0.642, 1.841], [0.0, 2.599, 1.841], [0.0, 0.642, 1.841], [-9.565, 2.599, 1.841], [-9.565, 0.642, 1.841], [-6.377, 2.599, 1.841], [-6.377, 0.642, 1.841], [0.0, 0.002, 3.682], [0.0, 3.239, 3.682], [-9.565, 0.002, 3.682], [-9.565, 3.239, 3.682], [-6.377, 0.002, 3.682], [-6.377, 3.239, 3.682], [-3.188, 0.002, 3.682], [-3.188, 3.239, 3.682], [-1.596, 2.596, 4.58], [-1.595, 0.645, 4.591], [-11.157, 2.597, 4.6], [-11.158, 0.64, 4.61], [-7.973, 2.597, 4.586], [-7.974, 0.644, 4.595], [-4.781, 2.599, 4.6], [-4.782, 0.642, 4.608], [-1.6, 5.203, 6.433], [-1.598, 3.251, 6.4], [-7.979, 5.203, 6.44], [-7.978, 3.25, 6.412], [-11.154, 5.199, 6.466], [-4.782, 5.205, 6.464], [-4.778, 3.246, 6.436], [-11.15, 3.24, 6.437], [-0.019, 2.598, 7.304], [-6.393, 2.602, 7.319], [-6.395, 0.653, 7.355], [-3.166, 2.604, 7.334], [-0.014, 0.649, 7.355], [-9.545, 2.597, 7.346], [-3.176, 0.652, 7.374], [-9.555, 0.643, 7.394], [-0.032, 3.27, 9.118], [-6.408, 3.279, 9.135], [-3.139, 3.28, 9.163], [-9.534, 3.261, 9.189], [-0.048, 5.21, 9.221], [-6.427, 5.219, 9.227], [-3.156, 5.222, 9.259], [-9.528, 5.209, 9.284], [-11.174, 2.571, 9.902], [-4.765, 2.606, 9.917], [-4.801, 0.69, 9.993], [-11.177, 0.643, 10.042], [-1.592, 0.709, 10.177], [-1.568, 2.669, 10.181], [-7.964, 0.701, 10.2], [-7.947, 2.648, 10.19], [-5.022, 0.865, 12.032], [-11.501, 0.976, 12.055], [-11.482, 3.598, 12.121], [-5.176, 3.518, 12.124], [-1.591, 0.839, 12.316], [-7.894, 0.881, 12.366], [-7.898, 3.528, 12.532], [-1.518, 3.432, 12.573], [-9.844, 2.234, 13.529], [-3.467, 4.807, 13.574], [-3.549, 2.213, 13.694], [-9.895, 4.856, 13.697], [-6.218, 2.231, 13.998], [-12.613, 4.86, 14.042], [-12.488, 2.248, 14.143], [-6.123, 4.87, 14.209], [-1.794, 0.954, 15.213], [-8.199, 0.954, 15.217], [-8.188, 3.565, 15.298], [-1.814, 3.536, 15.292], [-10.797, 0.96, 15.82], [-4.417, 3.524, 15.816], [-10.785, 3.56, 15.811], [-4.397, 0.935, 15.844], [-0.1, 4.846, 16.872], [-6.481, 2.24, 16.873], [-0.078, 2.248, 16.866], [-6.457, 4.845, 16.867], [-2.706, 4.841, 17.422], [-9.081, 2.25, 17.419], [-2.699, 2.237, 17.481], [-9.086, 4.859, 17.475], [-4.754, 3.538, 18.526], [-11.138, 0.939, 18.533], [-4.756, 0.953, 18.537], [-11.134, 3.548, 18.523], [-0.947, 0.94, 19.07], [-7.331, 3.538, 19.076], [-0.951, 3.548, 19.08], [-7.329, 0.954, 19.065], [-2.999, 4.86, 20.127], [-9.386, 2.238, 20.121], [-3.005, 2.251, 20.183], [-9.379, 4.842, 20.18], [-5.629, 4.846, 20.735], [-12.007, 2.249, 20.736], [-5.605, 2.241, 20.729], [-11.985, 4.847, 20.73], [-7.669, 3.526, 21.786], [-1.288, 0.961, 21.782], [-7.688, 0.937, 21.759], [-1.3, 3.561, 21.792]]}}], "notes_on_the_results": {"notes": ["the search could add or remove atoms at the chemical potentials given, as if from a reservoir, and the interface energy includes what that gained; had the two crystals been their only source, with pure elements left over, the same cells would give 2.27 J/m², or less if those elements reacted in turn"]}, "run_times": ["structure search with the learned potential PET-MAD, 3 runs (144 to 200 atoms): 932 to 1,121 s each on 16 vCPUs (AMD EPYC).", "r²SCAN relaxation in our DFT code, 3 runs (144 to 200 atoms): 359 to 727 s each on 16 vCPUs (AMD EPYC, Intel Xeon).", "r²SCAN single point in our DFT code (144 atoms): 965 s on 16 vCPUs (AMD EPYC).", "r²SCAN single point in our DFT code, 2 runs (200 atoms): 262 to 275 s each on 16 vCPUs (AMD EPYC)."]}